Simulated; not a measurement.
{"formula": "Sc3NbO", "space_group": "Pm-3m", "property": "Bader charges", "method": {"name": "r²SCAN, with Bader's analysis of the density", "program": "our DFT code", "known_error": "In our tests on over 100 crystals, our DFT code's and VASP's mean charges of an element differed by 0.01 e in the median, and by about 0.3 e at most, in perchlorates, where our DFT code's match a calculation with all the electrons."}, "notes": ["A Bader charge is not an oxidation state: in a salt it's usually smaller, and in an alloy it also counts how the atoms share the space.", "Our own script averages the atoms' charges, and gives any maximum of the density on a bond between two like atoms of a non-metal or metalloid to those atoms.", "Electrons between the atoms, as in an electride, count as an atom's unless the density has a maximum there.", "The remaining notes are on the crystal's structure and ground state.", "r²SCAN can give a metal moments that are too large, or that the real one lacks, and can choose the wrong order."], "values": {"mean_charges_e": {"Sc": 1.26, "Nb": -2.22, "O": -1.55}, "mean_basin_volumes_Å3": {"Sc": 12.7, "Nb": 37.0, "O": 11.8}}, "structure": {"cell": {"a": 4.429}, "sites": [["Sc", "3c", 0, 0.5, 0.5], ["Nb", "1a", 0, 0, 0], ["O", "1b", 0.5, 0.5, 0.5]], "relaxed_in": "r²SCAN", "starting_structure": "a calculated one from the Alexandria database"}, "ground_state": {"method": "r²SCAN", "program": "our DFT code", "energy_above_hull_meV_per_atom": 127, "magnetic_order": "ferromagnetic"}, "run_times": {"this_property": ["Our DFT code, r²SCAN single point with Bader charges (5 atoms, 11×11×11 k-mesh, spin-polarised): 25 s on 4 vCPUs (AMD EPYC)."]}}